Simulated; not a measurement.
{"formula": "Ca2LaAgF8", "space_group": "I4/mmm", "property": "relaxed structure and formation energy", "method": {"name": "r²SCAN", "program": "dft", "known_error": "On oxides and halides in our tests, it missed measured formation enthalpies by 0.07 eV per atom and volumes by 1% on average. Its competing phases and elements may have used one too. Put on one zero, their energies agreed within 0.13 meV per atom in nine of ten, but about one magnetic run in fifty ended in another state."}, "notes": ["A learned potential took the relaxation's first steps, and DFT finished it. No distortion of lower symmetry was looked for, except any that an order of spins or orbitals brings, so the crystal may be unstable against one.", "The hull is built from a list of measured and predicted phases of these elements, in the same method. Most of those were relaxed by a learned potential and then loosely by DFT, which in a few left the potential's cell as it was.", "In our tests the cohesive energies of 22 transition metals missed by 0.4 eV per atom on average, and a compound carries its elements' errors in proportion.", "Our list of phases has no other structure of this formula, so none was compared.", "r²SCAN puts Cu's and Ag's filled d levels too high, so such a compound's gap is typically 1 to 2 eV too narrow, and can close."], "structure": {"cell": {"a": 5.569, "c": 11.314}, "sites": [["Ag", "2a", 0, 0, 0], ["Ca", "4d", 0, 0.5, 0.25], ["La", "2b", 0, 0, 0.5], ["F", "16m", 0.2421, 0.2421, 0.3681]], "relaxed_in": "r²SCAN", "before_relaxation": {"source": "a calculated one, made by putting other elements into a structure from the Materials Project or the Crystallography Open Database and relaxing it with the learned potential PET-OMat", "space_group": "I4/mmm", "cell": {"a": 5.657, "c": 11.401}, "sites": [["Ag", "2a", 0, 0, 0], ["Ca", "4d", 0, 0.5, 0.25], ["La", "2b", 0, 0, 0.5], ["F", "16m", 0.2401, 0.2401, 0.3687]]}}, "values": {"formation_energy_eV_per_atom": -3.78, "energy_above_hull_meV_per_atom": 38, "cohesive_energy_eV_per_atom": 5.28, "band_gap_eV": 4.0, "gap_is_direct": false, "least_direct_gap_eV": 4.13, "density_g_per_cm3": 4.53, "volume_Å3_per_atom": 14.62, "magnetic_order": "none", "dimensions_of_bonding": 3, "is_polar": false, "nearest_neighbours_Å": {"Ca–F": 2.38, "La–F": 2.42, "Ag–F": 2.52}, "neighbours": {"Ag": "8 F at 2.52 Å [AgF₈ cube]", "Ca": "8 F at 2.38 Å [CaF₈ cube]", "La": "8 F at 2.42 Å [LaF₈ cube]", "F": "2 Ca at 2.38 Å, 1 La at 2.42 Å and 1 Ag at 2.52 Å"}, "shortest_distances_of_other_pairs_Å": {"Ag–La": 3.94, "Ca–Ca": 3.94, "Ag–Ca": 3.97, "Ca–La": 3.97}, "lowest_mixture_of_other_formulas": [{"formula": "CaF2", "space_group": "Fm-3m", "share_of_atoms": 0.5, "formation_energy_eV_per_atom": -4.245, "structure_is_from": "the Materials Project"}, {"formula": "LaF3", "space_group": "P-3c1", "share_of_atoms": 0.333, "formation_energy_eV_per_atom": -4.508, "structure_is_from": "the Materials Project"}, {"formula": "AgF", "space_group": "P6_3/mmc", "share_of_atoms": 0.167, "formation_energy_eV_per_atom": -1.159, "structure_is_from": "our own calculations"}], "energy_above_that_mixture_meV_per_atom": 38}, "notes_on_the_results": {"notes": ["Through its 8 F, Ag shares edges with 8 Ca and 4 La. Through its 8 F, Ca shares edges with 4 Ag, 4 Ca and 4 La. Through its 8 F, La shares edges with 4 Ag and 8 Ca.", "The formation energy is relative to fcc Ag, fcc Ca, double hcp La and F₂ molecules.", "The AgF in the mixture lies 20 meV per atom below a measured form, which is in space group Fm-3m (COD 9008598).", "No moments survive from a start with parallel spins.", "The band gap is indirect, from the zone-boundary point k = (0.5, 0, 0.5) to Γ. The least direct gap lies at Γ. Here k is in the reciprocal axes of the conventional cell."]}, "run_times": {"relaxation_and_ground_state": ["The learned potential PET-MAD, first guess at the structure, which DFT may not use (12 atoms): 10 s on 4 vCPUs (Intel Xeon).", "r²SCAN single point, 2 runs (12 atoms): 10 s (75 k-points, spin-polarised) and 10 s (245 k-points) on 4 vCPUs (AMD EPYC).", "r²SCAN relaxation (12 atoms, 75 k-points, 5 steps): 11 s on 4 vCPUs (AMD EPYC).", "r²SCAN single point with band energies, 2 runs (12 atoms, 75 k-points): 7 s (bands at 16 k-points) and 20 s (bands at 39 k-points) on 4 vCPUs (AMD EPYC).", "Together these used 4.5 vCPU-minutes."]}}